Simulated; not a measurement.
{"formula": "Na2RhCuH6", "space_group": "P-3m1", "property": "Bader charges", "method": {"name": "r²SCAN, with Bader's analysis of the density", "program": "our DFT code", "known_error": "In our tests on over 100 crystals, our DFT code's and VASP's mean charges of an element differed by 0.01 e in the median, and by about 0.3 e at most, in perchlorates, where our DFT code's match a calculation with all the electrons."}, "notes": ["A Bader charge is not an oxidation state: in a salt it's usually smaller, and in an alloy it also counts how the atoms share the space.", "Our own script averages the atoms' charges, and gives any maximum of the density on a bond between two like atoms of a non-metal or metalloid to those atoms."], "values": {"mean_charges_e": {"Na": 0.86, "Rh": 0.01, "Cu": 0.37, "H": -0.35}, "mean_basin_volumes_Å3": {"Na": 10.0, "Rh": 17.5, "Cu": 17.5, "H": 9.4}}, "structure": {"cell": {"a": 5.121, "c": 4.906}, "sites": [["Na", "2d", "1/3", "2/3", 0.1799], ["Rh", "1a", 0, 0, 0], ["Cu", "1b", 0, 0, 0.5], ["H", "6i", 0.1468, 0.8532, 0.7852]], "relaxed_in": "r²SCAN", "starting_structure": "a calculated one from the Alexandria database"}, "ground_state": {"method": "r²SCAN", "program": "our DFT code", "energy_above_hull_meV_per_atom": 23, "magnetic_order": "none"}, "notes_on_the_results": {"notes": ["The remaining notes are on the crystal's structure and ground state.", "At its size, the gap in r²SCAN is typically 20 to 40% too narrow, by our tests, and can be under half the real one."]}, "run_times": {"this_property": ["Our DFT code, r²SCAN single point with Bader charges (10 atoms, 486 k-points): 20 s on 4 vCPUs (Intel Xeon)."]}}